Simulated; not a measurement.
{"formula": "Sc3GaO6", "space_group": "R-3", "property": "point defect", "of": {"defect": "Ni on Sc's site"}, "method": {"name": "HSE06 supercell at one k-point, with the atoms held where r²SCAN left them after a search in PBEsol, and corrected for its size", "program": "VASP 6.6.1, with our DFT code for the band gap and the permittivities, and pydefect 0.10.1 for the correction", "known_error": "Twelve levels of V to Ni in five semiconductors, none an oxide or halide, lay 0.2 eV too near the valence band on average and up to 0.75."}, "notes": ["Charges from +3 to −3 were calculated, in a supercell of 80 atoms whose images lie 10.2 Å apart. There, at one mean-value k-point, away from Γ, VASP relaxed 33 defect structures with PBEsol, and then, with r²SCAN, the best at each charge that the defect held. A relaxation stops, often at its first step in the second functional, once it is predicted to gain under 4 meV more in the first or 8 meV in the second, and that gain is counted. One that runs out of steps may have up to 50 meV left. The size correction (after Kumagai and Oba) uses a static permittivity of 12.9 to 14.4 by axis.", "Only the nearest neighbours are listed, so longer bonds may be left out.", "The remaining notes are on the crystal's structure and ground state.", "The gap in r²SCAN is typically 20 to 30% too narrow, by our tests."], "caution": "Some of these results are doubtful; see the notes after them.", "structure": {"cell": {"a": 8.773, "c": 10.228}, "sites": [["Sc", "18f", 0.0421, 0.2673, 0.2057], ["Ga", "3a", 0, 0, 0], ["Ga", "3b", 0, 0, 0.5], ["O", "18f", 0.0253, 0.2077, 0.4006], ["O", "18f", 0.0272, 0.1867, 0.8791]], "relaxed_in": "r²SCAN", "starting_structure": "a calculated one from the Alexandria database"}, "values": {"host_band_gap_eV": 6.26, "stable_charges": [3, 1, 0, -1, -2], "transition_levels": [{"charges": "+3/+1", "above_valence_band_eV": 0.44, "below_conduction_band_eV": 5.82}, {"charges": "+1/0", "above_valence_band_eV": 0.89, "below_conduction_band_eV": 5.38}, {"charges": "0/-1", "above_valence_band_eV": 1.44, "below_conduction_band_eV": 4.82}, {"charges": "-1/-2", "above_valence_band_eV": 5.38, "below_conduction_band_eV": 0.88}]}, "ground_state": {"method": "r²SCAN", "program": "our DFT code", "energy_above_hull_meV_per_atom": 11, "magnetic_order": "none"}, "notes_on_the_results": {"notes": ["VASP then ran HSE06 on seven of the defect's structures and on the perfect cell, with the atoms held. Those are the states that were stable in r²SCAN or might become so, and the hybrid hasn't tested any other charge. The valence-band top is the perfect cell's highest level, moved by r²SCAN's step from its k-point to the true top, and the gap of 6.3 eV is HSE06's by our DFT code.", "As the Fermi level rises through the gap, the defect's charge goes from +3 to +1, then 0, then −1, then −2. (+3/+1) lies 0.44 eV above the valence-band top and 5.82 eV below the conduction-band bottom. It takes more than one electron at once (negative U), and there the charge +2 lies 0.60 eV higher. (+1/0) lies 0.89 eV above the valence-band top and 5.38 eV below the conduction-band bottom. (0/−1) lies 1.44 eV above the valence-band top and 4.82 eV below the conduction-band bottom. (−1/−2) lies 5.38 eV above the valence-band top and 0.88 eV below the conduction-band bottom.", "Counting from the valence-band top, the study from r²SCAN's energies, in the same gap, has (+3/+2) at 0.13 eV; (+2/+1) at 0.41 eV; (+1/0) at 1.50 eV; (0/−1) at 1.95 eV; (−1/−2) at 5.15 eV; (−2/−3) at 5.78 eV.", "At a charge of −1, with two unpaired electrons and 88% of the atoms' spin on one Ni, it has 6 O at 2.05 to 2.26 Å, where Sc had 6 O at 2.05 to 2.18 Å. At a charge of −2, with one unpaired electron and 92% of the atoms' spin on one Ni, it has 4 O at 1.93 to 2.23 Å, where Sc had 6 O at 2.05 to 2.18 Å (of which 2 O are now 3.13 Å away), and lies 0.8 Å off the site. At a charge of 0, with one unpaired electron and 77% of the atoms' spin on one Ni, it has 5 O at 1.89 to 2.05 Å, where Sc had 6 O at 2.05 to 2.18 Å (of which 1 O is now 2.45 Å away). At a charge of +1, it has 6 O at 1.92 to 2.05 Å, where Sc had 6 O at 2.05 to 2.18 Å. At a charge of +3, it has 5 O at 1.81 to 1.90 Å, where Sc had 6 O at 2.05 to 2.18 Å (of which 1 O is now 2.31 Å away), and lies 0.4 Å off the site, and one O atom has moved 1.3 Å off its site.", "At a charge of +3, HSE06 leaves a force of 1.5 eV/Å, net of any in the perfect cell, on an atom, so that state might gain up to some tenths of an eV by relaxing.", "Where Ni has a partly filled d or f shell, its levels are less sure, since its structures and spins are r²SCAN's, and a hybrid too can misplace such a shell. Not every starting structure settled in the search for a distortion that traps a hole at a charge of −3, so a lower state at a charge of −2 may have been missed.", "In the study in r²SCAN, the last hole at a charge of +3 is bound hardly more deeply, if at all, than one that traps itself in the perfect crystal, which gains 0.46 eV with its self-interaction avoided. So it may belong or pass to the host, and that charge may not be stable. HSE06 often makes so wide a gap too narrow, by a few tenths of an eV or, in the widest, by over 2 eV, so levels may lie further from one edge or both than is given, and one just inside the true gap may be missed.", "The remaining notes are on the crystal's structure and ground state.", "Learned potentials relaxed some other structures of this formula and put them higher, and DFT didn't calculate them, so one may still be lower."]}, "run_times": {"this_property": ["Our DFT code, r²SCAN single point (20 atoms, 54 k-points): 9 s on 4 vCPUs (Intel Xeon Platinum 8259CL).", "Our DFT code, HSE06 single point with band energies (20 atoms, 3×3×3 k-mesh, bands at 4 k-points): 95 s on 16 vCPUs (Intel Xeon).", "Our DFT code, r²SCAN single point with band energies (20 atoms, 81 k-points, bands at 4 k-points): 8 s on 4 vCPUs (Intel Xeon 6975P-C).", "Our DFT code, r²SCAN DFPT Γ-point phonons, permittivity and Born charges with their ground state (20 atoms, 54 k-points, further k-points of its own for the field's response): 75 s on 4 vCPUs (AMD EPYC 9R45).", "pydefect, finite-size charge corrections, 47 runs: 2 to 3 s each on 4 vCPUs, summing to 1.9 min.", "Its runs, timed or not, include those on the perfect crystal, and the semilocal search for the defect's structures."]}}